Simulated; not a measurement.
{"formula": "Mg2Zr2Zn", "space_group": "I4/mmm", "property": "magnetic moments under pressure", "method": {"name": "r²SCAN, from cells of slightly less and more volume with the shape and atoms relaxed, at 0 K", "program": "dft", "known_error": "In our tests of r²SCAN on three strongly magnetic metals, the net moment's fall with pressure was within 12% of the measured one in two of them, but three times too small in YFe₂, and in 29 crystals whose d ln m/d ln V was 1 or more, another meta-GGA found no magnetic order in half, and typically differed by a factor of two in the rest."}, "caution": "The crystal's structure or ground state is in some doubt; see the notes after the results.", "structure": {"cell": {"a": 3.17, "c": 20.535}, "sites": [["Mg", "4e", 0, 0, 0.1976], ["Zr", "4e", 0, 0, 0.4109], ["Zn", "2a", 0, 0, 0]], "relaxed_in": "r²SCAN", "starting_structure": "a calculated one from the Alexandria database"}, "values": {"log_moment_slope_with_log_volume": 8.31, "hydrostatic_bulk_modulus_GPa": 68.3}, "ground_state": {"method": "r²SCAN", "program": "dft", "energy_above_hull_meV_per_atom": 28, "magnetic_order": "antiferromagnetic", "kind_of_order_is_decided_in_this_method": false}, "notes_on_the_results": {"notes": ["With 2% less and more volume (steps of 0.02 in ln V), and the shape and atoms relaxed, in the same magnetic order, the pressure changes by +1.43 and −1.30 GPa, which is a bulk modulus of 68.3 GPa. Each 1% of volume changes a by 0.28% and c by 0.45%.", "The integral of the spin density's size, which is 0.12 μB per atom, changes by −16.99% when squeezed and by +16.26% when stretched, so d ln m/d ln V is 8.31.", "The remaining notes are on the crystal's structure and ground state.", "The magnetic order is undecided, since the lowest states are too close to rank with confidence. Only some starts reach its moments, and DFT often gives such a metal moments that the real one lacks, so this one's may not be real."]}, "run_times": {"this_property": ["r²SCAN relaxation in a fixed cell, 5 runs (10 atoms, 484 k-points, spin-polarised): from 15 s (1 step) to 46 s (3 steps) on 16 vCPUs (Intel Xeon), summing to 2.5 min."]}}